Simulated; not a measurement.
{"formula": "La2MgIrO6", "space_group": "P2_1/c", "property": "a calculation that gave no result", "of": {"calculation": "a slab", "settings": {"faces": 3, "most_electrons": 3000, "hybrid_electrons": 1200, "states": true, "thickness": 12, "hybrid": true}, "face": "(0 0 1)"}, "method": {"name": "a slab, for the crystal as relaxed in r²SCAN", "program": "dft"}, "notes": ["Those differ slightly, which adds to the error of any difference between the runs, and can by itself fail a check.", "The remaining notes are on the crystal's structure and ground state.", "The ground state's band edges weren't searched for again with spin–orbit coupling, so its gap with that may be too wide. The ground state's two gaps alone don't show whether spin–orbit coupling has inverted the bands.", "The magnetic orders were compared without spin–orbit coupling, which is strong on Ir, and can change which is lowest.", "r²SCAN can choose the wrong magnetic order, or give one to a crystal that really has none."], "caution": "The crystal's structure or ground state is in some doubt; see the notes after the results.", "structure": {"cell": {"a": 5.542, "b": 5.593, "c": 9.712, "beta": 124.29}, "sites": [["La", "4e", 0.2428, 0.0428, 0.7489], ["Mg", "2a", 0, 0, 0], ["Ir", "2d", 0.5, 0, 0.5], ["O", "4e", 0.1703, 0.2054, 0.4574], ["O", "4e", 0.2524, 0.7126, 0.4561], ["O", "4e", 0.3283, 0.0177, 0.2492]], "relaxed_in": "r²SCAN", "starting_structure": "a calculated one from the Materials Project"}, "ground_state": {"method": "r²SCAN", "program": "dft", "energy_above_hull_meV_per_atom": 0, "magnetic_order": "antiferromagnetic"}, "notes_on_the_results": {"notes": ["The slab of (0 0 1) gave no values. A run needed more time or memory than it was given.", "The remaining notes are on the crystal's structure and ground state.", "Without a U, the gap in r²SCAN of a compound with moments on an open d shell can be several times too narrow.", "Spin–orbit coupling takes the ground state's largest spin moment from 0.44 to 0.27 μB."]}, "run_times": {"this_calculation": ["The learned potential PET-OMat, first guess at the structure, which DFT may not use (40 atoms): 11 s on 4 vCPUs (AMD EPYC).", "The learned potential PET-OMat, screening and relaxations of candidate slabs, 4 runs: from 2.5 min (at most 96 atoms, 1 face) to 7.6 min (at most 200 atoms, 8 faces) on 16 vCPUs, summing to 17 min.", "r²SCAN relaxation in a fixed cell, 8 runs (6 k-points, spin-polarised, cell with vacuum): from 2.7 min (80 atoms, 9 steps) to 6.2 min (120 atoms, 8 steps) on 16 vCPUs (AMD EPYC), summing to 38 min.", "r²SCAN single point, 15 runs (spin-polarised): from 43 s (40 atoms, 72 k-points) to 8.0 min (120 atoms, 12 k-points, cell with vacuum) on 16 vCPUs (AMD EPYC), summing to 50 min.", "r²SCAN single point with band energies, 6 runs (spin-polarised): from 17 s (40 atoms, 16 k-points, bands at 1 k-point) to 11 min (120 atoms, 12 k-points, bands at 17 k-points, cell with vacuum) on 16 vCPUs (AMD EPYC), summing to 44 min.", "HSE06 single point with band energies (40 atoms, 16 k-points, bands at 1 k-point, spin-polarised): 82 s on 32 vCPUs (AMD EPYC).", "HSE06 single point, 4 runs (80 atoms, spin-polarised, cell with vacuum): from 2.4 h (4 k-points) to 4.0 h (6 k-points) on 32 vCPUs (AMD EPYC), summing to 13 h.", "r²SCAN single point (120 atoms, 16 k-points, spin-polarised, cell with vacuum): 1.7 h on 16 vCPUs (AMD EPYC).", "r²SCAN single point, with its SCF unconverged, 2 runs (120 atoms, 49 k-points, spin-polarised, cell with vacuum): 3.5 to 6.4 h each on 32 vCPUs (AMD EPYC).", "r²SCAN single point, out of memory (120 atoms, 49 k-points, spin-polarised, cell with vacuum): 3 s on 32 vCPUs (AMD EPYC).", "Together these used 800 vCPU-hours."]}}